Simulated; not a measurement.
{"series": "Os adatoms on faces of Nb", "what_changes": "the face", "about": "These values are gathered from the members' own records, and the series may have further members that aren't given here. A pair of members is compared in the methods that have both. The methods disagree on it if two put it in opposite orders, each by more than any stated margin, and it's otherwise too close to tell if one is within that margin. Signs are counted likewise. A percentage is null where the mean size is within the margin. Agreement between methods doesn't show that they're right.", "quantities": [{"quantity": "barrier for hopping, in the easiest direction, in eV", "methods_and_checks": ["Plane-wave PAW in the DFT code. Sites and paths were searched on a learned potential that was corrected to each member's first method, and were converged in every semilocal one, while any hybrid's values are single points. A barrier for hopping is the highest saddle on the lowest route that was found from the adatom's lowest site to a copy of it, less that site's energy. On flat faces, mostly of metals, r²SCAN+rVV10's barriers have a median error of 26% against 87 measurements, which misses our mark of 20%."], "members": [{"member": "Nb(100)", "note": "Its own record lists a doubt.", "r²SCAN+rVV10": 1.53, "PBEsol": 1.541, "RPBE": 1.588}, {"member": "Nb(110)", "r²SCAN+rVV10": 0.613, "PBEsol": 0.64, "RPBE": 0.595}], "agreement": {"margin": 0.02, "all methods": {"on_each_member's_sign": {"agree": 2, "disagree": 0}, "on_each_pair's_order": {"agree": 1, "disagree": 0}}, "PBEsol against r²SCAN+rVV10": {"on_each_member's_sign": {"agree": 2, "disagree": 0}, "on_each_pair's_order": {"agree": 1, "disagree": 0}, "mean_difference": 0.019, "mean_absolute_difference_as_percent_of_the_mean_size": 1.8, "mean_absolute_difference_in_changes_between_members_as_percent_of_their_mean_size": 1.7}, "RPBE against r²SCAN+rVV10": {"on_each_member's_sign": {"agree": 2, "disagree": 0}, "on_each_pair's_order": {"agree": 1, "disagree": 0}, "mean_difference": 0.02, "mean_absolute_difference_as_percent_of_the_mean_size": 3.5, "mean_absolute_difference_in_changes_between_members_as_percent_of_their_mean_size": 8.3}}}, {"quantity": "adsorption energy, in eV", "methods_and_checks": ["Plane-wave PAW in the DFT code. Sites and paths were searched on a learned potential that was corrected to each member's first method, and were converged in every semilocal one, while any hybrid's values are single points. An adsorption energy is from the clean slab and the free atom, and is negative where the atom binds. Against 26 measured adsorption energies of metal atoms, nearly all on metals, r²SCAN+rVV10's median error is 26% (0.53 eV; always guessing the measured median gives 15%), and it binds too strongly in 21. That misses our mark of 10%."], "members": [{"member": "Nb(100)", "note": "Its own record lists a doubt.", "r²SCAN+rVV10": -8.859, "PBEsol": -9.718, "RPBE": -8.11}, {"member": "Nb(110)", "r²SCAN+rVV10": -7.543, "PBEsol": -8.261, "RPBE": -6.904}], "agreement": {"margin": 0.02, "all methods": {"on_each_member's_sign": {"agree": 2, "disagree": 0}, "on_each_pair's_order": {"agree": 1, "disagree": 0}}, "PBEsol against r²SCAN+rVV10": {"on_each_member's_sign": {"agree": 2, "disagree": 0}, "on_each_pair's_order": {"agree": 1, "disagree": 0}, "mean_difference": -0.788, "mean_absolute_difference_as_percent_of_the_mean_size": 9.6, "mean_absolute_difference_in_changes_between_members_as_percent_of_their_mean_size": 10.7}, "RPBE against r²SCAN+rVV10": {"on_each_member's_sign": {"agree": 2, "disagree": 0}, "on_each_pair's_order": {"agree": 1, "disagree": 0}, "mean_difference": 0.694, "mean_absolute_difference_as_percent_of_the_mean_size": 8.5, "mean_absolute_difference_in_changes_between_members_as_percent_of_their_mean_size": 8.4}}}]}